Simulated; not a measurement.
{"formula": "Mo3Te4", "space_group": "R-3", "property": "phonon-limited electrical resistivity", "method": {"name": "An attempt at harmonic phonons and their coupling to the electrons by linear response in r²SCAN, without spin–orbit coupling, and then at the Boltzmann equation, whose result our own script scales to the converged plasma energy", "program": "dft"}, "notes": ["The DFT code relaxed the crystal again in r²SCAN, where its volume is the same. Linear response gave its harmonic phonons and their coupling to the electrons, on a mesh that stands for a supercell 12 Å wide. The electrons' smearing of 0.4 eV, with which the phonons were calculated, can hide a weak charge-density wave. For the sums over the Fermi surface, the phonons and their coupling were interpolated onto a much denser mesh."], "caution": "Some of these results are doubtful; see the notes after them.", "values": {"resistivity_300K_microohm_cm": null}, "structure": {"cell": {"a": 10.367, "c": 11.922}, "sites": [["Mo", "18f", 0.0132, 0.155, 0.4049], ["Te", "6c", 0, 0, 0.2149], ["Te", "18f", 0.0091, 0.371, 0.2536]], "relaxed_in": "r²SCAN", "starting_structure": "a measured one from the Crystallography Open Database"}, "ground_state": {"method": "r²SCAN", "program": "dft", "energy_above_hull_meV_per_atom": 0, "magnetic_order": "none"}, "notes_on_the_results": {"notes": ["No value is given. It is a semimetal or a poor metal, with a plasma energy of 0.9 eV in r²SCAN, whose few carriers depend too much on the functional and the mesh.", "The run's numbers follow all the same. They may be far off.", "By the Boltzmann equation, phonons give a perfect crystal 344 μΩ cm at 300 K, as the inverse of its mean conductivity. It is 277 in the plane of a and b, and 658 along c.", "Carriers, in r²SCAN: a plasma energy of 0.85 eV, 0.22 states per eV per atom at the Fermi level, and a root mean square speed of 0.18 × 10⁶ m/s. The plasma energy is a root mean square over directions. It is 0.967 in the plane of a and b, and 0.549 along c. The density of states is averaged over much less than 0.1 eV, and a mean over that range differs from it.", "Scattering: λ = 0.31, and λ_tr = 0.31 with each collision counted by how much it turns the current. Half of λ_tr comes from phonons under 12.0 meV. The lifetime, by Drude's formula, is 19.7 fs.", "In μΩ cm, the resistivity is 1207 λ_tr over the square of the plasma energy in eV, times 0.97 for how fully 300 K excites the phonons, and times 0.68 for the rest: the current favours the states that scatter least, and the bands change within kT of the Fermi level. With only the temperature and the phonons' excitation changed, as in Ziman's formula, it rises by 0.356% per K at 300 K, and falls to 61.2 μΩ cm at 77 K, where that formula errs high. Half of the resistivity at 77 K comes from phonons under 11.0 meV.", "The mean free path, weighted by the current, is 3.01 nm. A square wire 8 nm wide along a, the best of three directions at right angles, would have 361 μΩ cm, if its walls scatter every electron diffusely. Wires in other directions may differ: in our two tests on cubic metals, they gave up to 7% more in NiAl, and about twice as much in ReO₃.", "By Drude's formula, the resistivity is scaled from the plasma energy on the Fermi surface's mesh to the converged one. The mean free path isn't scaled, and its change with the mesh isn't given. With an eighth of the points on the mesh for the Fermi surface, the resistivity comes out within 1%, and the wire's differs by 1%. The density of states on the mesh for the Fermi surface is 8% above the converged one, so λ is probably about as much too high. The figure that is given for the states at the Fermi level is the converged one, and not the mesh's. The phonons' own mesh wasn't refined. At q = (0, 1, 0.5) and q = (0.5, 0, 0.5) in the reciprocal axes of the cell that is given, where a distortion would double the primitive cell, the phonons are merely interpolated, so an instability there could be missed.", "The remaining notes are on the crystal's structure and ground state.", "Its volume ends 6% larger than in the measured structure from which it began, which is beyond the usual error."], "on_the_method": {"known_error": "In our tests it gave 0.35 to 1.6 times the measured resistivities of 37 compounds, and typically 0.85 times. Those runs had passed the checks that this one failed."}}, "run_times": {"this_property": ["r²SCAN single point, 2 runs (14 atoms): 7 s (32 k-points) and 60 s (250 k-points) on 4 vCPUs (AMD EPYC).", "r²SCAN relaxation (14 atoms, 112 k-points, 2 steps): 29 s on 4 vCPUs (Intel Xeon Platinum 8375C).", "r²SCAN DFPT electron–phonon coupling with its ground state, Boltzmann resistivity and Eliashberg equations (14 atoms, 108 k-points, 4-point q-mesh, 2,048-point fine k- and q-mesh): 54 min on 60 vCPUs (Intel Xeon).", "Together these used 54 vCPU-hours."]}}